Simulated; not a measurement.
{"formula": "Sc3Mg2Zr", "space_group": "P4/mmm", "property": "electric field gradients and quadrupole couplings", "method": {"name": "r²SCAN", "program": "dft", "known_error": "In our tests on 74 crystals, 83 quadrupole couplings of various elements lay typically 10% from the measured ones, and within 25% four times in five, though small ones can be far off."}, "notes": ["The gradients are for atoms at rest. Vzz is the tensor's principal value of largest size. A coupling is the size of eQVzz/h, for the isotope's tabulated quadrupole moment Q (Stone, IAEA, INDC(NDS)-0833, 2021). A site's number counts its element's sites in the structure's order."], "caution": "Some of these results are doubtful; see the notes after them.", "structure": {"cell": {"a": 3.28, "c": 13.208}, "sites": [["Sc", "1a", 0, 0, 0], ["Sc", "2g", 0, 0, 0.3356], ["Mg", "2h", 0.5, 0.5, 0.1648], ["Zr", "1d", 0.5, 0.5, 0.5]], "relaxed_in": "r²SCAN", "starting_structure": "a calculated one from the Alexandria database"}, "values": {"sites": {"Sc1": {"Vzz_1e21_V_per_m2": -0.2, "asymmetry": 0.0, "Vzz_axis": "along c", "isotope": "45Sc", "quadrupole_coupling_size_MHz": 1.08, "highest_NQR_line_MHz": 0.231}, "Sc2": {"Vzz_1e21_V_per_m2": 0.52, "asymmetry": 0.0, "Vzz_axis": "along c", "isotope": "45Sc", "quadrupole_coupling_size_MHz": 2.75, "highest_NQR_line_MHz": 0.59}, "Mg": {"Vzz_1e21_V_per_m2": -0.51, "asymmetry": 0.0, "isotope": "25Mg", "quadrupole_coupling_size_MHz": 2.44, "highest_NQR_line_MHz": 0.732}, "Zr": {"Vzz_1e21_V_per_m2": 3.37, "asymmetry": 0.0, "isotope": "91Zr", "quadrupole_coupling_size_MHz": 14.3, "highest_NQR_line_MHz": 4.3}}}, "ground_state": {"method": "r²SCAN", "program": "dft", "energy_above_hull_meV_per_atom": 10, "magnetic_order": "none"}, "notes_on_the_results": {"notes": ["At Mg and Zr, a coarser mesh of k-points may change the gradient by up to a quarter, or by 0.04 × 10²¹ V/m² where it is small."]}, "run_times": {"this_property": ["r²SCAN single point with electric field gradients (6 atoms, 2,704 k-points): 10 s on 16 vCPUs (AMD EPYC).", "r²SCAN single point with electric field gradients (6 atoms, 1,350 k-points): 17 s on 4 vCPUs (AMD EPYC).", "Together these used 3.8 vCPU-minutes."]}}